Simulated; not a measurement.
{"property": "formation energy and charge levels of a defect in a 2D semiconductor or insulator", "host": "monolayer MoS₂ (2H)", "formula": "MoS2", "defect": "Pb on a site of Mo", "symbol": "Pb_Mo", "series": ["Atoms on a site of Mo, in monolayer MoS₂, with what is put in changing", "Monolayers with Pb on the site of a cation, with the host changing"], "method": "Plane-wave PAW DFT in our DFT code, on a free-standing monolayer that repeats only in its plane, with no symmetry and no vibrations. r²SCAN+rVV10 made 71 rough relaxations in a cell of 48 sites at one k-point, from different sites, remade bonds, random moves and net spins, and from the lowest neutral shapes among 120 relaxations in the learned potential PET-MAD and in another. r²SCAN+rVV10 relaxed the lowest few at each charge in the main cell of 108 sites at Γ, and HSE06, which has no dispersion here, relaxed the lowest few of those, and each charge's shape at the next. r²SCAN+rVV10 also tried HSE06's lowest. rev-vdW-DF2 relaxed only r²SCAN+rVV10's lowest, or failing that HSE06's. Each of these three functionals has its own lattice, which is held. Forces were brought under 0.025 eV/Å. The charges from −2 to +2 were tried. The screened hybrid is a single point on HSE06's structure. It is r²SCAN with a share of exact exchange that follows the sheet's calculated screening, from 6% at short range to 100% at long range. Spin–orbit coupling is only in the values that name it, which are single points with any moment along the normal. Each listed charge's lowest state in the main cell was tested by our DFT code's search for lower electronic states. A charged cell is corrected to a lone defect by our own form of the dielectric-slab correction (after Komsa and others, Phys. Rev. X 4, 031044), with r²SCAN+rVV10's static polarisabilities and the far atoms' potentials.", "lab_check_and_known_error": "This kind missed its lab check for levels, sites and ionisation energies, and passed it for the type of doping. The levels were measured by tunnelling in Mo and W dichalcogenides on substrates, while these sheets are free, and are themselves uncertain by 0.1 to 0.35 eV. With spin–orbit shifts added, HSE06's one-electron levels missed 21 measured depths by 0.30 eV on average (14% of the gap, against a mark of 10%), mostly by being shallower, and ordered 87% of clearly different pairs rightly. Its charge transition levels missed 12 by 0.29 eV (15%), the screened hybrid's by 0.27 (14%), and both ordered only 55% rightly. HSE06 had the measured type of doping in 24 of 26 cases, and the site, shape or spin in 10 of 14, some of them measured on thicker crystals, and two hosts' ionisation energies missed by 3% on average. Before doubtful measurements were set aside those were 25 of 29, 10 of 15 and, for three hosts, 6%. No formation energy was checked against a measurement. In r²SCAN+rVV10, and mostly in Mo and W dichalcogenides, a cell about twice as large moved formation energies and levels by 0.02 eV on average (under 1% of the mean energy or gap), though a shallow carrier's can move by 0.2. In that functional VASP repeated 49 formation energies to 0.02 eV on average (0.7% of their mean size), and 99 levels to under 0.01 eV (0.3% of the gap). In 59 cases from across this kind, a search with three times the starts found an HSE06 state that was over 0.1 eV lower (4% of a typical gap) at 10 of 195 charges, by up to 0.85 eV, though at none in a Mo or W dichalcogenide.", "definitions": "A defect counts as named while its guests stay near their sites and no other atom leaves its own by most of a bond. Other defects of the same atoms, such as swaps, weren't searched in full. Charge transition levels are thermodynamic, between the lowest shapes and spins found at each charge, and include the weakly screened energy of charging a sheet in vacuum. Of the band gaps, only the screened hybrid's and G₀W₀'s have that energy too, so a level just beyond another method's edge (a negative depth) can be inside a free sheet's gap. The screened hybrid's depths can be a few tenths of an eV too large, as its gap is mostly wider than G₀W₀'s and lacks spin–orbit coupling. A substrate or a dielectric would narrow the gap, and make donors and acceptors shallower. A carrier spreads over the cell if its mean weight on the outer half of the atoms is over 60% of that on all. A charge that is only such a carrier isn't counted, and a method that doesn't hold a charge has no value for its levels. A defect that is positive at mid-gap acts as a donor, and one that is negative as an acceptor, while a neutral one may still be a deep trap. There two charges are given where a level lies within 0.1 eV, and a neutral defect's spread carrier counts as given up. The screening length is 2π times the in-plane polarisability. One-electron levels are Kohn–Sham eigenvalues above that method's valence band, aligned by the far atoms with no charge correction. They're among the ten bands on either side of the last filled one, less those that spread over the cell. Without spin or spin–orbit coupling each holds two electrons. HSE06's solid reservoirs have r²SCAN+rVV10's cells, which are scaled to its own minimum unless they hold layers, chains or molecules. In a limit that is rich in one of the host's elements, the monolayer sets the other's, and no further compound is considered. A method in which the monolayer is unstable against its elements has no such limits. Heights count from the bent sheet, and nearest atoms are in Å from the defect's middle, with z along the normal. Moments are Hirshfeld's. A small v is a vacancy.", "notes": ["In HSE06 and r²SCAN+rVV10 neutral Pb_Mo is metastable, since the same atoms are lower as another defect, which is described at the end. No barrier between them was calculated, and no other neutral value is of that form.", "Pb_Mo(+1) has another spin within 0.05 eV in HSE06, so its spin is undecided.", "Pb_Mo(0) has another spin within 0.05 eV in HSE06, so its spin is undecided.", "In r²SCAN+rVV10 the level to the charge +2 lies well inside the valence band, and isn't listed.", "In HSE06 the charge -2 is stable over less than 0.15 eV, which is within the method's error."], "host_values": {"lattice_constants_Å": {"HSE06": [3.15], "r²SCAN+rVV10": [3.172], "rev-vdW-DF2": [3.17]}, "bonds_in_HSE06_Å": {"Mo–S": [2.39]}, "band_gap_eV": {"HSE06": 2.22, "screened hybrid": 2.75, "r²SCAN+rVV10": 1.77, "rev-vdW-DF2": 1.73, "r²SCAN+rVV10 with spin–orbit coupling": 1.73, "G₀W₀ from r²SCAN, on HSE06's structure": 2.49}, "valence_band_from_the_vacuum_eV": {"HSE06": -6.38, "screened hybrid": -6.66, "r²SCAN+rVV10": -6.16, "rev-vdW-DF2": -6.16, "r²SCAN+rVV10 with spin–orbit coupling": -6.12}, "static_screening_length_in_r²SCAN+rVV10_Å": 42.2, "formation_energy_eV_per_formula_unit": {"HSE06": -2.92, "r²SCAN+rVV10": -2.78, "rev-vdW-DF2": -2.68}}, "formation_energy_when_neutral_eV": {"caution": "Some of these results are doubtful; see the notes after them.", "from fcc Pb and bcc Mo": {"HSE06": 7.33, "r²SCAN+rVV10": 6.75, "rev-vdW-DF2": 6.78}, "on the two limits": "They are lower bounds, since a guest's own compounds with the host's elements may form first, which can raise them by several eV.", "Mo-rich, with Pb from fcc Pb": {"HSE06": 7.33, "r²SCAN+rVV10": 6.75, "rev-vdW-DF2": 6.78}, "S-rich, with Pb from fcc Pb": {"HSE06": 4.41, "r²SCAN+rVV10": 3.98, "rev-vdW-DF2": 4.11}, "notes_on_the_results": {"caution": ["At the charge 0 the same atoms were 0.2 eV lower as another defect, in HSE06, which isn't counted."]}}, "charge_with_the_Fermi_level_at_mid_gap": {"HSE06": "0", "screened hybrid": "0", "r²SCAN+rVV10": "0", "rev-vdW-DF2": "0 or -1"}, "charges_stable_within_the_gap": {"HSE06": [1, 0, -1, -2], "screened hybrid": [1, 0, -1, -2]}, "charge_transition_levels": [{"transition": "(+1/0)", "caution": "Some of these results are doubtful; see the notes after them.", "from_the_vacuum_eV": {"HSE06": -5.95, "screened hybrid": -5.94, "r²SCAN+rVV10": -5.98, "rev-vdW-DF2": -6.08, "r²SCAN+rVV10 with spin–orbit coupling": -5.97}, "above_the_valence_band_eV": {"HSE06": 0.42, "screened hybrid": 0.71, "r²SCAN+rVV10": 0.18, "rev-vdW-DF2": 0.08, "r²SCAN+rVV10 with spin–orbit coupling": 0.15}, "below_the_conduction_band_eV": {"HSE06": 1.8, "screened hybrid": 2.04, "r²SCAN+rVV10": 1.59, "rev-vdW-DF2": 1.65, "r²SCAN+rVV10 with spin–orbit coupling": 1.58}, "notes_on_the_results": {"caution": ["At the charge 0 the same atoms were 0.2 eV lower as another defect, in HSE06, which isn't counted."]}}, {"transition": "(0/-1)", "caution": "Some of these results are doubtful; see the notes after them.", "from_the_vacuum_eV": {"HSE06": -5.12, "screened hybrid": -5.11, "r²SCAN+rVV10": -5.15, "rev-vdW-DF2": -5.22, "r²SCAN+rVV10 with spin–orbit coupling": -5.14}, "above_the_valence_band_eV": {"HSE06": 1.25, "screened hybrid": 1.55, "r²SCAN+rVV10": 1.01, "rev-vdW-DF2": 0.94, "r²SCAN+rVV10 with spin–orbit coupling": 0.99}, "below_the_conduction_band_eV": {"HSE06": 0.97, "screened hybrid": 1.21, "r²SCAN+rVV10": 0.75, "rev-vdW-DF2": 0.79, "r²SCAN+rVV10 with spin–orbit coupling": 0.74}, "notes_on_the_results": {"caution": ["At the charge 0 the same atoms were 0.2 eV lower as another defect, in HSE06, which isn't counted."]}}, {"transition": "(-1/-2)", "from_the_vacuum_eV": {"HSE06": -4.25, "screened hybrid": -4.25, "r²SCAN+rVV10": -4.28, "rev-vdW-DF2": -4.34, "r²SCAN+rVV10 with spin–orbit coupling": -4.27}, "above_the_valence_band_eV": {"HSE06": 2.12, "screened hybrid": 2.41, "r²SCAN+rVV10": 1.88, "rev-vdW-DF2": 1.82, "r²SCAN+rVV10 with spin–orbit coupling": 1.85}, "below_the_conduction_band_eV": {"HSE06": 0.1, "screened hybrid": 0.34, "r²SCAN+rVV10": -0.11, "rev-vdW-DF2": -0.09, "r²SCAN+rVV10 with spin–orbit coupling": -0.12}}], "agreement_of_the_methods": "HSE06, r²SCAN+rVV10 and rev-vdW-DF2 agree on the sign of the formation energy from the elements, and span 0.58 eV, or 8% of the largest. HSE06, screened hybrid, r²SCAN+rVV10 and rev-vdW-DF2 agree on its charge at mid-gap, though a level lies close to there. From the vacuum, the 4 functionals' (+1/0) levels span 0.14 eV, or 6% of HSE06's gap. From the vacuum, the 4 functionals' (0/-1) levels span 0.11 eV, or 5% of HSE06's gap. From the vacuum, the 4 functionals' (-1/-2) levels span 0.09 eV, or 4% of HSE06's gap.", "states": [{"charge": 1, "method": "HSE06", "net_spin_μB": 3, "structure": "One Pb lies on a site of Mo, with 6 S at 2.61 Å and 6 Mo at 3.30 Å.", "largest_moments_μB": ["Mo 0.38", "Mo 0.38", "Mo 0.38", "Mo 0.38", "Mo 0.38", "Mo 0.38", "Pb 0.13"], "Bader_charges_e": ["Pb +1.22"], "one_electron_levels_in_the_gap_eV": {"HSE06": ["0.08 (×2): up, filled, 68% on Mo, 31% on S", "1.62: up, empty, 68% on S, 17% on Mo, 14% on Pb", "1.73: up, empty, 72% on Mo, 27% on S", "1.04: down, empty, 60% on Mo, 29% on S, 11% on Pb", "1.10 (×2): down, empty, 62% on Mo, 35% on S", "1.91: down, empty, 63% on S, 27% on Mo, 10% on Pb"], "r²SCAN+rVV10 with spin–orbit coupling": ["0.11: filled", "0.55: empty", "0.58: empty", "0.65: empty", "1.12: empty", "1.31: empty", "1.34: empty"]}, "charge_correction_eV": 0.75, "nearest_atoms": ["Pb 0.00 0.00 -0.01", "S 0.00 2.07 1.59", "S 1.79 -1.03 1.59", "S 0.00 2.07 -1.59", "S 1.79 -1.03 -1.59", "S -1.79 -1.04 -1.59", "S -1.79 -1.03 1.59", "Mo 3.30 -0.04 0.00", "Mo 1.62 2.88 0.00", "Mo -1.61 2.88 0.00", "Mo 1.69 -2.84 0.00", "Mo -3.30 -0.04 0.00", "Mo -1.68 -2.84 0.00"], "next_states_found": [{"higher_by_eV": {"HSE06": 0.03}, "net_spin_μB": 1, "structure": "One Pb lies on a site of Mo, with 6 S at 2.61 Å and 6 Mo at 3.30 Å. Its moments are opposed (a broken-symmetry state), so this isn't a true gap between multiplets."}]}, {"charge": 0, "method": "HSE06", "net_spin_μB": 2, "structure": "One Pb lies on a site of Mo, with 6 S at 2.59 (×4) and 2.64 (×2) Å and 6 Mo at 3.28 (×2), 3.30 (×2) and 3.32 (×2) Å.", "largest_moments_μB": ["Mo 0.39", "Mo 0.39", "Mo 0.39", "Mo 0.39", "Pb 0.09", "Mo 0.08", "Mo 0.08"], "Bader_charges_e": ["Pb +1.21"], "one_electron_levels_in_the_gap_eV": {"HSE06": ["0.12: up, filled, 67% on Mo, 29% on S", "0.19: up, filled, 65% on Mo, 34% on S", "0.46: up, filled, 64% on Mo, 32% on S", "1.80: up, empty, 67% on S, 20% on Mo, 13% on Pb", "1.87: up, empty, 70% on Mo, 29% on S", "0.47: down, filled, 64% on Mo, 32% on S", "1.21 (×2): down, empty, 62% on Mo, 32% on S, 6% on Pb", "1.97: down, empty, 65% on S, 25% on Mo, 11% on Pb"], "r²SCAN+rVV10 with spin–orbit coupling": ["0.09: filled", "0.17: filled", "0.40 (×2): filled", "0.70: empty", "0.75: empty", "1.31: empty", "1.43 (×2): empty"]}, "nearest_atoms": ["Pb 0.00 0.00 0.00", "S 0.05 2.05 1.58", "S 1.81 -0.98 1.58", "S 1.81 -0.98 -1.58", "S 0.05 2.06 -1.58", "S -1.82 -1.05 -1.60", "S -1.82 -1.05 1.59", "Mo 1.71 -2.80 0.00", "Mo -1.57 2.88 0.00", "Mo 3.32 0.02 0.00", "Mo 1.68 2.87 0.00", "Mo -3.30 -0.05 0.00", "Mo -1.69 -2.83 0.00"], "next_states_found": [{"higher_by_eV": {"HSE06": 0.02}, "net_spin_μB": 0, "structure": "One Pb lies on a site of Mo, with 6 S at 2.59 (×4) and 2.64 (×2) Å and 6 Mo at 3.28 (×2) and 3.31 (×4) Å. Its moments are opposed (a broken-symmetry state), so this isn't a true gap between multiplets."}]}, {"charge": -1, "method": "HSE06", "net_spin_μB": 1, "structure": "One Pb lies on a site of Mo, with 6 S at 2.57 (×2) and 2.62 (×4) Å and 6 Mo at 3.29 (×4) and 3.32 (×2) Å.", "largest_moments_μB": ["Mo 0.41", "Mo 0.41", "Mo 0.08", "Mo -0.08", "Mo -0.07", "Mo 0.06", "Mo 0.06"], "Bader_charges_e": ["Pb +1.22"], "one_electron_levels_in_the_gap_eV": {"HSE06": ["0.29: up, filled, 65% on Mo, 32% on S", "0.59 (×2): up, filled, 64% on Mo, 32% on S", "2.00: up, empty, 66% on S, 21% on Mo, 13% on Pb", "2.05: up, empty, 67% on Mo, 32% on S", "0.60 (×2): down, filled, 64% on Mo, 32% on S", "1.37: down, empty, 62% on Mo, 33% on S, 5% on Pb", "2.07: down, empty, 65% on S, 23% on Mo, 11% on Pb"], "r²SCAN+rVV10 with spin–orbit coupling": ["0.27: filled", "0.51 (×2): filled", "0.56 (×2): filled", "0.87: empty", "1.50: empty", "1.56: empty", "1.61: empty"]}, "charge_correction_eV": 0.75, "nearest_atoms": ["Pb 0.00 0.00 -0.01", "S 1.76 -1.02 1.57", "S 1.77 -1.02 -1.57", "S 0.04 2.09 -1.58", "S -1.79 -1.08 -1.59", "S 0.04 2.09 1.58", "S -1.79 -1.08 1.58", "Mo 1.67 -2.85 0.00", "Mo 3.30 -0.02 0.00", "Mo -1.56 2.89 0.00", "Mo -3.29 -0.09 0.00", "Mo -1.65 -2.88 0.00", "Mo 1.67 2.87 0.00"]}, {"charge": -2, "method": "HSE06", "net_spin_μB": 0, "structure": "One Pb lies on a site of Mo, with 6 S at 2.60 Å and 6 Mo at 3.30 Å.", "Bader_charges_e": ["Pb +1.24"], "one_electron_levels_in_the_gap_eV": {"HSE06": ["0.70: filled, 68% on Mo, 25% on S, 7% on Pb", "0.76 (×2): filled, 62% on Mo, 36% on S", "2.19: empty, 65% on S, 24% on Mo, 12% on Pb"], "r²SCAN+rVV10 with spin–orbit coupling": ["0.63 (×2): filled", "0.68 (×2): filled", "0.75 (×2): filled", "1.68 (×2): empty"]}, "charge_correction_eV": 3.02, "nearest_atoms": ["Pb 0.00 0.00 0.00", "S -0.01 2.07 -1.57", "S -0.01 2.07 1.57", "S 1.79 -1.03 1.57", "S 1.79 -1.03 -1.57", "S -1.80 -1.03 1.57", "S -1.80 -1.03 -1.57", "Mo 1.67 -2.84 0.00", "Mo 3.30 -0.03 0.00", "Mo 1.62 2.88 0.00", "Mo -1.68 -2.84 0.00", "Mo -1.63 2.88 0.00", "Mo -3.31 -0.03 0.00"]}], "lowest_neutral_shapes_of_the_search": [{"method": "r²SCAN+rVV10, roughly, in the small cell", "above_the_lowest_eV": 0.0, "net_spin_μB": 2, "structure": "One Pb lies 0.05 Å sideways from a site of Mo, with 6 S at 2.60 (×4) and 2.64 (×2) Å and 6 Mo at 3.28 (×4) and 3.34 (×2) Å."}, {"method": "r²SCAN+rVV10, roughly, in the small cell", "above_the_lowest_eV": 2.27, "net_spin_μB": 0, "structure": "One Pb lies 0.67 Å sideways from a site of Mo, with 6 S at 2.54 (×4) and 2.69 (×2) Å and 4 Mo at 2.77 (×2), 3.39 and 3.41 Å. Of the host's atoms, these have drawn together: S–S from 3.11 to 2.15 Å."}], "the_same_neutral_atoms_as_another_defect": {"lower_by_eV": {"HSE06": 0.17, "r²SCAN+rVV10": 0.18}, "method": "HSE06", "net_spin_μB": 0, "structure": "One Pb lies 1.49 Å beyond the sheet's outer plane of atoms, in line with a site of Mo along the normal, with 3 S at 2.58 (×2) and 2.62 Å. A site of Mo is empty, and around it S–S is 2.90, 3.07 (×2), 3.21 (×3), 3.83 (×2) and 3.86 Å, against 3.09 and 3.15 Å in the perfect sheet. The sheet bends by 0.2 Å across the cell."}, "run_times": ["r²SCAN+rVV10 single point in our DFT code (48 atoms): 16 s on 4 vCPUs (AMD EPYC).", "r²SCAN+rVV10 rough relaxations of the search, up to eight in turn, in our DFT code, 16 runs (48 atoms): 26 to 759 s each on 4 vCPUs (AMD EPYC 9755).", "relaxations with a learned potential, and not DFT (48 atoms): 3 s on one shared H100.", "relaxations with the learned potential PET-MAD, and not DFT (48 atoms): 101 s on 16 vCPUs (Intel Xeon).", "r²SCAN+rVV10 single point in our DFT code, 6 runs (108 atoms): 25 to 95 s each on 16 vCPUs (AMD EPYC, AMD EPYC 9755, Intel Xeon 6975P-C).", "r²SCAN+rVV10 relaxation in our DFT code, 9 runs (108 atoms): 71 to 219 s each on 16 vCPUs (AMD EPYC 9755, Intel Xeon 6975P-C).", "HSE06 single point in our DFT code (108 atoms): 13 s on one H200.", "HSE06 relaxation in our DFT code, 9 runs (108 atoms): 11 to 23 s each on one H100.", "r²SCAN+rVV10 search for a lower electronic state in our DFT code, 6 runs (108 atoms): 272 to 1,507 s each on 16 vCPUs (AMD EPYC 9755, Intel Xeon 6975P-C, Intel Xeon Platinum 8488C).", "HSE06 search for a lower electronic state in our DFT code, 5 runs (108 atoms): 29 to 110 s each on one H100.", "screened hybrid single point in our DFT code (108 atoms): 22 s on one H200.", "screened hybrid single point with a search for a lower electronic state in our DFT code, 4 runs (108 atoms): 35 to 78 s each on one H100.", "rev-vdW-DF2 single point in our DFT code (108 atoms): 21 s on 16 vCPUs (AMD EPYC).", "rev-vdW-DF2 relaxation with a search for a lower electronic state in our DFT code, 4 runs (108 atoms): 54 to 261 s each on 16 vCPUs (AMD EPYC 9755, Intel Xeon 6975P-C).", "r²SCAN+rVV10 spin–orbit single point in our DFT code (108 atoms): 10 s on one H200.", "r²SCAN+rVV10 spin–orbit single point with a search for a lower electronic state in our DFT code, 4 runs (108 atoms): 19 to 49 s each on one H100."]}